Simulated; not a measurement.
{"material": "amorphous Ga₀.₇Al₀.₃O₁.₅ on GaN", "family": "amorphous insulators on GaN and silicon carbide", "design": {"channel": "GaN", "host": "Ga", "guest": "Al", "share": 0.3, "nitrogen": 0}, "what": "one cell of amorphous Ga₀.₇Al₀.₃O₁.₅", "formula": "Al15Ga35O75", "method": "Quenched from the melt with the learned potential PET-MAD, which also gave the vibrations, and relaxed with its cell in r²SCAN (our DFT code). The gap with vibrations is from one snapshot, so its difference from the gap at rest is noisy. A gap is at Γ. It passes over one filled level for every 20 anions, and up to as many empty ones that are spread over fewer than ten atoms. The optical permittivity is from r²SCAN in VASP.", "check_against_measurements": {"summary": "Barriers for holes were compared with 18 photoemission values from three groups, mostly of simple oxides on GaN. A change of insulator within one group's values was 0.63 eV off, against 1.03 eV for predicting no change, but among the metal oxides alone it was hardly better than predicting no change. Barriers for electrons failed the same check (1.6 eV off, no better than no change), and oxynitrides, the interface's own dipole and the other properties are unchecked.", "properties": {"barrier for holes": {"bar": "missed, with an error in a change of 0.63 eV, where 0.5 was allowed and predicting no change gives 1.03", "least_change_taken_as_resolved": "0.65 eV"}}, "failed": {"barrier for electrons": "an error in a change of 1.63 eV, against a bar of 0.50 and 1.60 for predicting no change"}}, "known_limit": "Against 12 measured cases on GaN and SiC, ten of this method's conduction edges were within about 0.8 eV, as often high as low. MgO's was about 3 eV too low, and that of an oxide of Al and Ti 1.5 eV too high. So a change in the barrier for electrons between insulators was no better than predicting none.", "caveats": ["By our own rule, a cell is partly crystallised if its cations' strongest Bragg peak is over half a perfect crystal's. Glassy ones have 0.15 to 0.4 of it, and some lie between.", "The hybrid's gaps of these glasses can miss those of real films by about 2 eV either way. Silica's is 9.9 eV against a measured 8.9 (Afanas'ev and Stesmans, 2000), and MgO's barriers on GaN are 2.3 eV for holes and 0.1 for electrons, against a measured 1.2 and 2.8 (Supardan and colleagues, 2019)."], "quench_ps": 14.1, "partly_crystallised": false, "density_g_cm3": 4.429, "optical_permittivity_zz": 3.206, "gap_ev": {"r2scan": 2.966, "hse06": 4.113, "dielectric_dependent_pbe0": 5.484, "dielectric_dependent_pbe0_with_vibrations": 5.284}, "cations": {"Al": {"anions_around": 4.6, "median_bond_angstrom": 1.809}, "Ga": {"anions_around": 4.429, "median_bond_angstrom": 1.884}}, "largest_force_left_ev_angstrom": 0.04, "structure_from_learned_potential": {"lattice_angstrom": [[11.52, 0.0, 0.0], [0.0, 11.52, 0.0], [0.0, 0.0, 11.52]], "sites_fractional": [["Ga", 0.7044, 0.1538, 0.2764], ["O", 0.5525, 0.1592, 0.3284], ["O", 0.9515, 0.7773, 0.2897], ["O", 0.3095, 0.0403, 0.1588], ["O", 0.1105, 0.6011, 0.9449], ["O", 0.0553, 0.7094, 0.7702], ["O", 0.068, 0.0621, 0.1381], ["Ga", 0.5133, 0.1946, 0.4893], ["O", 0.0499, 0.8626, 0.953], ["O", 0.2702, 0.1778, 0.6887], ["O", 0.4421, 0.6495, 0.6669], ["O", 0.7416, 0.79, 0.0306], ["O", 0.2502, 0.7458, 0.0422], ["O", 0.1893, 0.5259, 0.7205], ["Ga", 0.9182, 0.999, 0.7713], ["O", 0.8779, 0.0261, 0.9317], ["Ga", 0.0015, 0.1323, 0.3813], ["Ga", 0.6151, 0.718, 0.9727], ["Ga", 0.7771, 0.5483, 0.1831], ["Ga", 0.188, 0.5369, 0.4474], ["O", 0.3401, 0.5223, 0.5133], ["Ga", 0.47, 0.4705, 0.5905], ["Ga", 0.7552, 0.501, 0.9142], ["Al", 0.5414, 0.2256, 0.9656], ["Ga", 0.2369, 0.3707, 0.6909], ["Ga", 0.3497, 0.6253, 0.0188], ["Ga", 0.2194, 0.4237, 0.1833], ["O", 0.2096, 0.1127, 0.9584], ["O", 0.4722, 0.1769, 0.0929], ["Al", 0.6151, 0.3949, 0.3519], ["Al", 0.8428, 0.7653, 0.1714], ["Ga", 0.6626, 0.9595, 0.4138], ["O", 0.9211, 0.4832, 0.9151], ["O", 0.2439, 0.7292, 0.6161], ["Ga", 0.087, 0.7343, 0.6159], ["Ga", 0.4186, 0.1328, 0.7298], ["Al", 0.3715, 0.4094, 0.8673], ["O", 0.6081, 0.4984, 0.6698], ["O", 0.3965, 0.3922, 0.7123], ["O", 0.7707, 0.0791, 0.4076], ["Ga", 0.8082, 0.1334, 0.5545], ["O", 0.3583, 0.5628, 0.8715], ["Al", 0.4007, 0.8661, 0.8489], ["O", 0.0874, 0.3917, 0.0896], ["Ga", 0.2149, 0.7142, 0.2418], ["O", 0.8975, 0.6349, 0.101], ["Al", 0.9201, 0.5449, 0.5457], ["O", 0.9019, 0.2467, 0.9976], ["O", 0.9496, 0.4769, 0.6816], ["O", 0.9258, 0.4126, 0.4691], ["Ga", 0.3637, 0.691, 0.5112], ["Ga", 0.5187, 0.4684, 0.0905], ["O", 0.4338, 0.9637, 0.7297], ["Al", 0.1953, 0.1285, 0.2042], ["Al", 0.1437, 0.7503, 0.9076], ["O", 0.0643, 0.0486, 0.8072], ["O", 0.596, 0.9013, 0.2883], ["O", 0.4293, 0.8365, 0.4856], ["O", 0.2776, 0.776, 0.8279], ["Ga", 0.0326, 0.5517, 0.0756], ["O", 0.4983, 0.3755, 0.9525], ["O", 0.7245, 0.5012, 0.3425], ["Ga", 0.1662, 0.1834, 0.8147], ["Ga", 0.6616, 0.3437, 0.6874], ["O", 0.2749, 0.2632, 0.19], ["O", 0.4297, 0.1574, 0.8851], ["O", 0.6882, 0.4864, 0.0632], ["O", 0.018, 0.2718, 0.7607], ["Ga", 0.5168, 0.8969, 0.6072], ["Al", 0.8616, 0.3697, 0.3402], ["O", 0.3724, 0.2281, 0.4135], ["O", 0.5492, 0.3661, 0.4853], ["O", 0.6729, 0.1724, 0.9307], ["O", 0.3765, 0.7777, 0.2229], ["O", 0.9636, 0.8312, 0.5769], ["Ga", 0.9204, 0.8491, 0.4245], ["O", 0.521, 0.3821, 0.2303], ["O", 0.9506, 0.2479, 0.2843], ["Al", 0.0203, 0.918, 0.2139], ["O", 0.5094, 0.6324, 0.0598], ["Ga", 0.492, 0.7934, 0.3315], ["O", 0.2486, 0.6752, 0.39], ["O", 0.162, 0.8611, 0.2097], ["Ga", 0.433, 0.2344, 0.241], ["O", 0.681, 0.6248, 0.8524], ["O", 0.8539, 0.8471, 0.79], ["O", 0.144, 0.581, 0.1927], ["Ga", 0.9811, 0.3219, 0.6031], ["O", 0.5706, 0.0272, 0.5281], ["Ga", 0.9617, 0.305, 0.1333], ["O", 0.385, 0.9394, 0.9817], ["O", 0.8056, 0.6404, 0.5311], ["Al", 0.2994, 0.6427, 0.7419], ["O", 0.5402, 0.2143, 0.6541], ["O", 0.2345, 0.3346, 0.8549], ["Ga", 0.0438, 0.5494, 0.8], ["O", 0.8133, 0.007, 0.6507], ["O", 0.6407, 0.7948, 0.6573], ["O", 0.786, 0.2755, 0.617], ["O", 0.7486, 0.367, 0.8255], ["O", 0.7339, 0.6936, 0.2507], ["O", 0.8869, 0.4326, 0.2026], ["O", 0.1914, 0.4133, 0.3458], ["O", 0.7305, 0.2948, 0.3411], ["Ga", 0.224, 0.2771, 0.4273], ["Al", 0.5834, 0.6654, 0.7345], ["O", 0.5194, 0.7699, 0.8543], ["Ga", 0.3085, 0.8831, 0.1214], ["Al", 0.7926, 0.1322, 0.0064], ["O", 0.9658, 0.1727, 0.5304], ["Al", 0.7973, 0.8391, 0.6369], ["O", 0.9844, 0.9804, 0.3528], ["O", 0.7649, 0.8501, 0.4752], ["O", 0.3459, 0.4853, 0.1007], ["Ga", 0.7031, 0.6539, 0.4087], ["O", 0.1576, 0.1492, 0.3536], ["O", 0.5431, 0.6584, 0.4069], ["Ga", 0.8707, 0.8597, 0.9558], ["Ga", 0.9062, 0.3307, 0.8568], ["Al", 0.3597, 0.0917, 0.0135], ["O", 0.0565, 0.6083, 0.5124], ["O", 0.1491, 0.3412, 0.5591], ["Ga", 0.072, 0.0215, 0.9748], ["O", 0.9058, 0.8917, 0.1159], ["O", 0.7743, 0.111, 0.1508]]}, "structure_after_r2scan": {"lattice_angstrom": [[11.364, 0.003, -0.212], [0.003, 11.653, -0.227], [-0.212, -0.227, 11.46]], "sites_fractional": [["Ga", 0.7004, 0.1534, 0.2763], ["O", 0.5482, 0.1581, 0.3306], ["O", 0.9593, 0.7819, 0.2873], ["O", 0.3136, 0.0429, 0.1606], ["O", 0.1061, 0.602, 0.9371], ["O", 0.0615, 0.7086, 0.7617], ["O", 0.0683, 0.0621, 0.1359], ["Ga", 0.5123, 0.1977, 0.4894], ["O", 0.0525, 0.8669, 0.945], ["O", 0.2677, 0.1767, 0.6905], ["O", 0.4449, 0.6424, 0.6662], ["O", 0.7402, 0.7921, 0.0316], ["O", 0.246, 0.7484, 0.0393], ["O", 0.2003, 0.5227, 0.7103], ["Ga", 0.9127, 0.9899, 0.7694], ["O", 0.868, 0.0193, 0.928], ["Ga", 0.0015, 0.1368, 0.3804], ["Ga", 0.6112, 0.7159, 0.9772], ["Ga", 0.7826, 0.5497, 0.1888], ["Ga", 0.1832, 0.5415, 0.4435], ["O", 0.3437, 0.5223, 0.4992], ["Ga", 0.47, 0.4749, 0.5918], ["Ga", 0.7494, 0.4949, 0.9241], ["Al", 0.5392, 0.2285, 0.9678], ["Ga", 0.2413, 0.3611, 0.6869], ["Ga", 0.3476, 0.6283, 0.0253], ["Ga", 0.2176, 0.428, 0.1804], ["O", 0.2103, 0.118, 0.9606], ["O", 0.4735, 0.183, 0.0954], ["Al", 0.619, 0.404, 0.3603], ["Al", 0.8453, 0.7646, 0.1672], ["Ga", 0.6572, 0.9582, 0.4107], ["O", 0.9134, 0.4718, 0.9365], ["O", 0.248, 0.7268, 0.6147], ["Ga", 0.0903, 0.739, 0.6101], ["Ga", 0.4198, 0.128, 0.7287], ["Al", 0.3739, 0.4158, 0.8658], ["O", 0.6158, 0.5025, 0.6694], ["O", 0.4016, 0.394, 0.7106], ["O", 0.765, 0.0769, 0.4066], ["Ga", 0.8101, 0.1266, 0.5576], ["O", 0.3609, 0.5668, 0.8744], ["Al", 0.4043, 0.8672, 0.8485], ["O", 0.0867, 0.3875, 0.0836], ["Ga", 0.2071, 0.7168, 0.2386], ["O", 0.894, 0.6324, 0.0993], ["Al", 0.9179, 0.5459, 0.556], ["O", 0.9024, 0.2376, 0.0016], ["O", 0.9482, 0.4787, 0.6901], ["O", 0.9186, 0.4124, 0.4792], ["Ga", 0.3632, 0.6889, 0.5083], ["Ga", 0.5168, 0.4712, 0.0982], ["O", 0.4351, 0.9606, 0.729], ["Al", 0.1975, 0.1313, 0.2024], ["Al", 0.1447, 0.752, 0.904], ["O", 0.0564, 0.0542, 0.808], ["O", 0.5867, 0.8959, 0.2836], ["O", 0.4315, 0.8288, 0.4837], ["O", 0.2807, 0.7755, 0.8275], ["Ga", 0.0243, 0.5442, 0.0604], ["O", 0.4967, 0.376, 0.9563], ["O", 0.735, 0.5059, 0.3543], ["Ga", 0.164, 0.1867, 0.8168], ["Ga", 0.6618, 0.3457, 0.6814], ["O", 0.2727, 0.267, 0.1916], ["O", 0.4289, 0.1513, 0.886], ["O", 0.6846, 0.4813, 0.0727], ["O", 0.0165, 0.2755, 0.7657], ["Ga", 0.5219, 0.895, 0.6078], ["Al", 0.8603, 0.3736, 0.3422], ["O", 0.3722, 0.2441, 0.4155], ["O", 0.5602, 0.3663, 0.4935], ["O", 0.671, 0.1756, 0.9327], ["O", 0.372, 0.7708, 0.2211], ["O", 0.9691, 0.8374, 0.5723], ["Ga", 0.9232, 0.8587, 0.4199], ["O", 0.5177, 0.3897, 0.2392], ["O", 0.9494, 0.2513, 0.2864], ["Al", 0.0239, 0.9224, 0.2118], ["O", 0.5103, 0.6349, 0.0662], ["Ga", 0.4923, 0.7843, 0.33], ["O", 0.2389, 0.6779, 0.3882], ["O", 0.1666, 0.8666, 0.2127], ["Ga", 0.4329, 0.2428, 0.2438], ["O", 0.679, 0.619, 0.8613], ["O", 0.8548, 0.8375, 0.7833], ["O", 0.1408, 0.5824, 0.1817], ["Ga", 0.9735, 0.3195, 0.6078], ["O", 0.5682, 0.0221, 0.5281], ["Ga", 0.9633, 0.3072, 0.1371], ["O", 0.3861, 0.9389, 0.9843], ["O", 0.8102, 0.6542, 0.5524], ["Al", 0.3049, 0.6427, 0.7412], ["O", 0.5382, 0.2122, 0.6539], ["O", 0.2375, 0.339, 0.8519], ["Ga", 0.06, 0.5505, 0.7873], ["O", 0.8107, 0.9997, 0.6445], ["O", 0.6416, 0.7874, 0.653], ["O", 0.7884, 0.2713, 0.6181], ["O", 0.7443, 0.3642, 0.8264], ["O", 0.7414, 0.6943, 0.2536], ["O", 0.8929, 0.4359, 0.2096], ["O", 0.179, 0.4166, 0.3411], ["O", 0.7278, 0.2987, 0.334], ["Ga", 0.2196, 0.2855, 0.422], ["Al", 0.59, 0.6631, 0.7351], ["O", 0.5244, 0.7718, 0.8525], ["Ga", 0.3104, 0.8846, 0.1244], ["Al", 0.7899, 0.1271, 0.0085], ["O", 0.9663, 0.1706, 0.5312], ["Al", 0.8012, 0.8141, 0.627], ["O", 0.9821, 0.9865, 0.3492], ["O", 0.7628, 0.8417, 0.4634], ["O", 0.345, 0.4899, 0.1032], ["Ga", 0.7114, 0.6657, 0.4122], ["O", 0.1585, 0.1516, 0.3511], ["O", 0.5498, 0.6535, 0.4013], ["Ga", 0.8668, 0.8577, 0.9519], ["Ga", 0.9029, 0.3251, 0.8659], ["Al", 0.3624, 0.0906, 0.0153], ["O", 0.0517, 0.6061, 0.5136], ["O", 0.144, 0.3374, 0.557], ["Ga", 0.0733, 0.0238, 0.9717], ["O", 0.9111, 0.8866, 0.1111], ["O", 0.7685, 0.1025, 0.1515]]}, "run_times": ["r²SCAN and HSE06 on the channel's crystal in our DFT code (4 atoms): 11 s on 16 vCPUs (Intel Xeon).", "melt, quench and vibrations of the glass with PET-MAD, 6 runs (125 atoms): 1,262 to 3,240 s each on 4 vCPUs (AMD EPYC, Intel Xeon).", "r²SCAN relaxation of the glass in our DFT code, 6 runs (125 atoms): 113 to 561 s each on 16 vCPUs (AMD EPYC, Intel Xeon).", "levels of the glass in our DFT code, once with HSE06 and twice with dielectric-dependent PBE0, 6 runs (125 atoms): 274 to 1,217 s each on 16 vCPUs (AMD EPYC, Intel Xeon).", "melt and quench of the insulator on the channel with PET-MAD, 10 runs (302 atoms): 738 to 2,242 s each on 16 vCPUs (AMD EPYC, Intel Xeon).", "r²SCAN relaxation of the stack in our DFT code, 10 runs (392 atoms): 345 to 750 s each on 16 vCPUs (AMD EPYC, Intel Xeon)."]}